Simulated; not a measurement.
{"formula": "Ag2NbF8", "space_group": "C2/m", "property": "lattice thermal conductivity", "of": {"temperature_K": 300}, "method": {"name": "harmonic phonons by finite displacements in r²SCAN+rVV10", "program": "Our DFT code for the forces and phonopy 4.13 for the interpolation, with our own scripts for the force constants and sums", "known_error": "In our tests of r²SCAN, 11 of 136 crystals with a measured structure had an imaginary mode, and in 7 crystals whose lowest mode was at 20i to 73i cm⁻¹, VASP's lay within 9 cm⁻¹ of it."}, "notes": ["The electrons are smeared by 0.15 eV, which weakens any anomaly that comes from the Fermi surface.", "The k-points can move a metal's low modes far: in our tests a denser mesh raised one by half in one metal, and made a large imaginary one real in another.", "The spectrum is that of this magnetic state, and weak moments that the real metal lacks could hide an instability.", "Wavevectors q are in the reciprocal axes of the conventional cell.", "The remaining notes are on the crystal's structure and ground state.", "Without a U, r²SCAN+rVV10 can turn an insulating oxide or halide with moments into a metal.", "r²SCAN+rVV10 can give a metal moments that are too large, or that the real one lacks, and can choose the wrong order."], "caution": "Some of these results are doubtful; see the notes after them.", "structure": {"cell": {"a": 9.526, "b": 7.66, "c": 4.448, "beta": 104.84}, "sites": [["Ag", "4i", 0.3638, 0, 0.6803], ["Nb", "2a", 0, 0, 0], ["F", "4i", 0.1262, 0, 0.7317], ["F", "4i", 0.3923, 0, 0.2004], ["F", "8j", 0.1188, 0.1778, 0.2365]], "relaxed_in": "r²SCAN+rVV10", "starting_structure": "a calculated one from the Alexandria database"}, "values": {"conductivity_W_per_m_K": null}, "ground_state": {"method": "r²SCAN+rVV10", "program": "our DFT code", "energy_above_hull_meV_per_atom": 41, "magnetic_order": "ferromagnetic", "kind_of_order_is_decided_in_this_method": false}, "notes_on_the_results": {"notes": ["No conductivity was calculated, since the Boltzmann equation needs every phonon to be real.", "There are imaginary modes at 3 of the 6 wavevectors that were calculated. The lowest calculated mode is 61i cm⁻¹ at q = (0, 0, 1/2). It has 100% of its kinetic energy on F. F moves furthest. So in r²SCAN the crystal would distort at 0 K, but that functional can invent such a mode in a magnetic metal. In our test it gave a stable ferromagnet (hcp Co) a mode of about 250i cm⁻¹ in two codes, where PBEsol has a real one at 266 cm⁻¹.", "The remaining notes are on the crystal's structure and ground state.", "The magnetic order is undecided, since the lowest states are too close to rank with confidence.", "The ground state's Fermi level lies about 0.5 eV below a gap of about 2.0 eV, with 1 hole between them for every 11 atoms."]}, "run_times": {"this_property": ["Our DFT code, r²SCAN+rVV10 single point, 122 runs (spin-polarised): from 18 s (11 atoms, 480 k-points) to 2.8 min (22 atoms, 560 k-points) on 16 vCPUs (AMD EPYC), summing to 2.7 h.", "phonopy, phonon spectrum and thermal properties from given force constants (11 atoms): 2 s on 4 vCPUs (AMD EPYC).", "phonopy, phonon density of states from given force constants (11 atoms): 1 s on 4 vCPUs (AMD EPYC).", "Together these used 43 vCPU-hours."]}}